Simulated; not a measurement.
{"formula": "InPuVCl6", "space_group": "P-31c", "property": "band gap", "method": {"name": "HSE06, without phonons or spin–orbit coupling", "program": "dft", "known_error": "We have no test on such magnets, and in our tests on four magnetic dioxides of actinides HSE06 missed the measured gap by 0.3 eV on average."}, "notes": ["Whether the gap is direct is judged in the zone of the magnetic cell, which is twice as large as the crystal's primitive cell and folds its bands.", "Spin–orbit coupling, which is left out, splits the 5f bands of plutonium, and may change this gap markedly.", "Excitations within a partly filled d shell can absorb light far below this gap.", "The remaining notes are on the crystal's structure and ground state.", "A partly filled 5f shell has several states in r²SCAN, and a calculation can end in one that is up to 0.1 eV per atom above the lowest, with another gap and another ranking of the magnetic orders.", "r²SCAN puts the filled 5f levels of plutonium too high and the empty ones too low, so the real gap may be much wider than r²SCAN's, as it was by 1.5 to 2 eV in our tests of three dioxides.", "r²SCAN+U+rVV10 can choose the wrong magnetic order, or give one to a crystal that really has none."], "caution": "The crystal's structure or ground state is in some doubt; see the notes after the results.", "values": {"band_gap_eV": 2.65, "gap_type": "indirect, but nearly direct", "least_direct_gap_eV": 2.67, "band_gap_with_spin_orbit_eV": null, "sizes_of_the_largest_moments_within_atomic_spheres_μB": {"Pu": 4.72, "V": 2.5}}, "structure": {"cell": {"a": 6.792, "c": 13.352}, "sites": [["In", "2b", 0, 0, 0], ["Pu", "2c", "1/3", "2/3", 0.25], ["V", "2d", "2/3", "1/3", 0.25], ["Cl", "12i", 0.0256, 0.379, 0.6402]], "relaxed_in": "r²SCAN+U+rVV10 (U = 1 eV on V)", "starting_structure": "a calculated one from the Alexandria database"}, "ground_state": {"method": "r²SCAN+U+rVV10", "program": "dft", "energy_above_hull_meV_per_atom": 66, "band_gap_eV": 1.12, "band_gap_with_spin_orbit_eV": 0.97, "magnetic_order": "antiferromagnetic"}, "notes_on_the_results": {"notes": ["HSE06 with spin–orbit coupling isn't set up here for magnets. The change that the coupling makes in r²SCAN+U+rVV10 would leave a gap of 2.50 eV, but what it does to this partly filled shell there needn't hold in HSE06.", "The remaining notes are on the crystal's structure and ground state.", "The ground state's moments on plutonium are the spins alone, without the orbital moments that spin–orbit coupling brings. The real moments on plutonium, and their order, may be quite different, or they may vanish.", "In its magnetic order, a distortion strains the crystal by up to 0.7% and shifts atoms by up to 0.03 Å, which is averaged out in the structure that is given.", "The ground state's band edges weren't searched for again with spin–orbit coupling, so its gap with that may be too wide."]}, "run_times": {"this_property": ["HSE06 single point with band energies, 2 runs (36 atoms, 6 k-points, bands at 7 k-points, spin-polarised): 25 to 28 min each on 32 vCPUs (Intel Xeon).", "PBEsol+U single point, 2 runs (36 atoms, 4 k-points, spin-polarised): 2.3 to 2.7 min each on 4 vCPUs (Intel Xeon).", "PBEsol+U search for the lowest filling of the orbitals (36 atoms, 4 k-points, spin-polarised, light settings): 3.6 min on 16 vCPUs (Intel Xeon).", "Together these used 30 vCPU-hours."]}}